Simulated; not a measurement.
{"formula": "Ni2PtAu", "space_group": "P4/mmm", "property": "optical response and colour of a metal", "method": {"name": "r²SCAN", "program": "dft", "known_error": "In our tests on 21 metals, its reflectance near 633 nm missed the measured one by 4 percentage points in the median, but by 19 to 28 in copper, TiN and AuAl₂, and in an earlier test by 38 in VN."}, "notes": ["The spectrum is that of independent particles, without local fields or spin–orbit coupling. The free electrons' damping isn't calculated, but taken as 0.1 eV. The transitions between bands are smeared by 0.1 eV, and their lifetimes, which would smooth peaks and dips, are left out.", "A reflectance is a flat surface's at normal incidence, and the colour is that of its mirror reflection in daylight. They and ε are means over polarisations. The film is free-standing and has that mean ε, and the sunlight is AM1.5G. The sphere is far smaller than the wavelength, and a value for a range is a mean over photon energy.", "r²SCAN puts the filled d bands of Au too high, so any transitions from them begin too low, in a true metal by some tenths of an eV. These are the figures of the magnetic order that is given, and can change much with that order. The plasma energy and colour can be far off if the moments are false.", "The lowest plasmon is taken as the first energy at which ε₁ rises through zero with an ε₂ under 2, or under 5 if that zero is sharp.", "The remaining notes are on the crystal's structure and ground state.", "r²SCAN can give a metal moments that are too large, or that the real one lacks, and can choose the wrong order."], "caution": "The crystal's structure or ground state is in some doubt; see the notes after the results.", "structure": {"cell": {"a": 2.753, "c": 7.161}, "sites": [["Ni", "2g", 0, 0, 0.2396], ["Pt", "1c", 0.5, 0.5, 0], ["Au", "1d", 0.5, 0.5, 0.5]], "relaxed_in": "r²SCAN", "starting_structure": "a calculated one from the Alexandria database"}, "values": {"unscreened_plasma_energy_of_free_electrons_eV": 6.09, "least_unscreened_plasma_energy_over_polarisations_eV": 5.68, "polarisation_of_plasmon_and_onset": "none, as they are those of the mean ε", "lowest_plasmon_eV": null, "interband_onset_eV": null, "reflectance_percent": {"450 nm": 58, "550 nm": 66, "633 nm": 70, "650 nm": 72}, "permittivity_at_633_nm": {"ε1": -14, "ε2": 17}, "interband_ε2": {"0.5 eV": 126, "0.75 eV": 65, "1 eV": 42, "1.25 eV": 34, "1.5 eV": 28, "2 eV": 16, "3 eV": 12, "5 eV": 5.3}, "plasmonic_quality_−ε1/ε2_at_633_nm": 0.82, "colour_CIELAB": {"L*": 85, "a*": 0, "b*": 7, "C*": 7}, "sunlight_absorbed_by_an_opaque_piece_percent": 27, "daylight_through_a_10_nm_film_percent": 25, "width_of_hyperbolic_range_eV": 0.0, "absorption_of_a_small_sphere_in_water_um2_per_um3": {"400 to 700 nm": 17, "700 to 1350 nm": 3.1}, "mean_interband_ε2_from_800_to_2500_nm": 52}, "ground_state": {"method": "r²SCAN", "program": "dft", "energy_above_hull_meV_per_atom": 74, "magnetic_order": "ferromagnetic", "kind_of_order_is_decided_in_this_method": false}, "notes_on_the_results": {"notes": ["The free electrons' plasma energy is 6.09 eV (6.3 across c and 5.7 along c). The mean ε₁ first rises through zero at 6.76 eV, but with an ε₂ of 4.3 that is too damped to count as a plasmon. With such a loss a zero counts only if its width is under a fifth of its energy, and this one's width is more than that energy. The mean ε has no plasmon up to 24 eV.", "The mean ε₂ of the transitions between bands is already over 1 at 0.3 eV, the lowest energy that is looked at, so no onset is given.", "At 633 nm, depending on the polarisation, it reflects 72% across c and 68% along c, a contrast of 4 points.", "The absorption of a small sphere of it in water has no strong, clear peak between 0.5 and 5 eV, but rises to 93 μm² per μm³ by 5 eV. The sphere's plasmon needs ε₁ near −3.5 and a small ε₂.", "From 6.24 eV to 8 eV, the highest that is looked at, ε₁ is negative for one polarisation and positive for another. But to count as hyperbolic it has to be larger in size than ε₂ in both, and no such range is 0.05 eV wide. Within that stretch it comes nearest at 6.76 eV, where ε is −0.48 + 4.4i across c and 0.94 + 4.0i along c.", "The remaining notes are on the crystal's structure and ground state.", "The magnetic order is undecided, since the lowest states are too close to rank with confidence."]}, "run_times": {"this_property": ["r²SCAN single point with independent-particle optics (4 atoms, 3,888 k-points, 72 bands, k·p interpolation between the k-points, spin-polarised): 3.6 min on 4 vCPUs (Intel Xeon)."]}}